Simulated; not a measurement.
{"step": "SiHF2* → SiF2* + H*", "face": "HfSi(210)", "about": "Part of a network of reactions for the thermal atomic layer deposition of HfSi on itself. The slab was cut from the crystal at rev-vdW-DF2's lattice (a = 6.878, b = 3.778, c = 5.234 Å), and is 6.0 Å thick, with its lowest 42% of atoms held and Si outermost. In rev-vdW-DF2 it had the lowest surface energy of 39 endings of 9 low-index faces that aren't polar, each in its smallest cell, at chemical potentials midway between those of the film's equilibria with its two neighbouring solids. In rev-vdW-DF2's tests of this slab with Cl, CO and an adatom, a finer k-mesh than the energies' moved an energy of adsorption by up to 0.004 eV (0.2%), a wider cell (where the site was the same) by 0.009 eV (0.5%), and more held layers by 0.07 eV (4.1%), where the percentages are of those energies' mean size.", "method": "Plane-wave PAW DFT in our DFT code. rev-vdW-DF2 made the structures and vibrations, from starts that learned potentials proposed, and r²SCAN+rVV10, optB88-vdW and RPBE are single points on those structures. optB88-vdW is close kin to rev-vdW-DF2, so their agreement shows little, and RPBE has no dispersion, so it binds large fragments too weakly. A star marks what is adsorbed. Each fragment is alone in its cell on a clean face, where a film that grows is crowded and rough. Energies are electronic, with no zero-point energy unless they say so. The slab is Hf24Si24, with its lowest 20 atoms held, in a cell of 1.07 nm² by 22.5 Å, with a dipole correction. Its k-mesh is 2×2 shifted for structures and 3×3 for energies, which are extrapolated from a Gaussian smearing of 0.2 eV. Each energy had a search for lower electronic states. rev-vdW-DF2's also tested for a magnet, and the other methods have spin only where it found one. Wavenumbers are with the slab held still, so by the reduced mass the stretch of a bond to one of its atoms is too low, by up to about half where that atom is much the lighter. Reactants and products are each at their lowest found, and apart, from runs that aren't among those timed here. Atoms count as bonded within 1.22 times the sum of their covalent radii plus 0.1 Å, and hollows of different stacking aren't told apart.", "search": "The learned potential PET-MAD began 18 scans and 40 guesses with the bonds half made, and refined the lowest, which it also tried at 24 other places. Another learned potential climbed from 32 copies of the lowest tops. DFT tried 3 of the lowest paths, and a lower one may exist. Moves between sites and conformers are taken to be faster than the step. One calculator jumped between all these structures, which is the likely cause of any warning on its trajectory's energy.", "known_errors": ["Against 15 barriers of small molecules on Ru, Rh, Ir and NiAl, derived from measurements (three are those of functionals that match molecular beams, one of them RPBE), the mean absolute error was 0.41 eV (46% of the mean size) in rev-vdW-DF2, 0.50 (55%) in r²SCAN+rVV10, 0.35 (39%) in optB88-vdW and 0.16 (18%) in RPBE. On average rev-vdW-DF2 put the 7 from the gas 0.56 eV (77%) too low, the 5 splittings on the surface 0.29 eV (31%) too low and the 3 recombinations 0.28 eV (22%) too high. In rev-vdW-DF2, 29 differences between them of over 0.2 eV (0.87 on average) were 58% off, and 86% had the right sign. So rev-vdW-DF2 missed our pass mark (0.2 eV and 25%, with differences under 50% off and 85% right in sign). RPBE met it. Trends between faces are barely tested. No measured case had a halogen, a precursor or a large ligand, or was on Mo or a silicide.", "A random 162 steps were searched again on PET-MAD alone, about three times as hard and from another seed. In rev-vdW-DF2 its top was over 0.1 eV lower (about 14% of a typical barrier) in 24, and that much higher in 11. Only 10 of the lower ones were converged saddles that lead to the products, and those were at most 0.5 eV lower.", "As a test of the program alone, VASP made r²SCAN+rVV10 single points on the same structures for 1099 steps of smaller fragments without spin. Its barriers differed from our DFT code's by a mean 0.004 eV (0.6% of their mean size), and by at most 0.03."], "outcome": "The top is a saddle that was converged on DFT's forces, with a negative curvature along its mode. DFT relaxations from its two sides gave the structures before and after it. Those could stop at 0.05 eV/Å, so either may be a shelf and no true minimum.", "top_above_the_reactants_eV": {"rev-vdW-DF2": 0.27, "r²SCAN+rVV10": 0.26, "optB88-vdW": 0.37, "RPBE": 0.3, "range": "0.11 eV, 37% of their mean size (0.11 eV without RPBE)"}, "reaction_energy_eV": {"rev-vdW-DF2": 0.07, "r²SCAN+rVV10": 0.11, "optB88-vdW": 0.15, "RPBE": 0.14, "range": "0.08 eV, 68% of their mean size (0.08 eV without RPBE)", "signs": "agree"}, "rates": {"about": "By transition-state theory, at kT/h over the highest in free energy of the top and the two sides, with no tunnelling, diffusion or count of equivalent paths. Where two fragments meet, a constant is per site, and is to be multiplied by both coverages. The adsorbate's atoms vibrate harmonically on a rigid slab, with imaginary modes and those under 50 cm⁻¹ raised to that, which understates the entropy of what is loosely bound.", "°C": [200, 300, 400], "forward": {"rev-vdW-DF2_zero_point_change_to_the_top_eV": -0.09, "rev-vdW-DF2_prefactor_over_the_top_at_300_°C_per_s": "4.2e+12", "log10_rate_constant_per_s": {"rev-vdW-DF2": [10.6, 11.0, 11.3], "r²SCAN+rVV10": [10.7, 11.1, 11.4], "optB88-vdW": [9.5, 10.1, 10.5], "RPBE": [10.2, 10.7, 11.0], "range": [1.2, 1.0, 0.9], "range_without_RPBE": [1.2, 1.0, 0.9]}}, "backward": {"rev-vdW-DF2_zero_point_change_to_the_top_eV": -0.04, "rev-vdW-DF2_prefactor_over_the_top_at_300_°C_per_s": "6.4e+12", "log10_rate_constant_per_s": {"rev-vdW-DF2": [11.1, 11.5, 11.7], "r²SCAN+rVV10": [11.6, 11.8, 12.0], "optB88-vdW": [10.9, 11.2, 11.5], "RPBE": [11.4, 11.7, 11.9], "range": [0.7, 0.6, 0.5], "range_without_RPBE": [0.7, 0.6, 0.5]}}}, "in_rev-vdW-DF2": {"apart": {"SiHF2*": "Si to 2 Hf; F to 1 Hf", "SiF2*": "Si to 2 Hf and 1 Si; F to 1 Hf", "H*": "H to 2 Hf"}, "along_the_path": {"before": {"eV_against_the_top_on_the_structures_mesh": -0.24, "parting_Si2–H3_Å": 1.58, "bonded": "Si to 2 Hf and 1 Si; H to 1 Hf; F to 1 Hf"}, "top": {"eV_against_the_top_on_the_structures_mesh": 0.0, "parting_Si2–H3_Å": 2.04, "bonded": "Si to 2 Hf and 1 Si; H to 1 Hf; F to 1 Hf"}, "after": {"eV_against_the_top_on_the_structures_mesh": -0.2, "parting_Si2–H3_Å": 2.8, "bonded": "Si to 2 Hf and 1 Si; H to 2 Hf; F to 1 Hf"}}, "at_the_top": {"bonds_to_the_slab_Å": {"Si2–Si(s)": [2.44], "Si2–Hf(s)": [2.55, 3.0], "H3–Hf(s)": [1.97], "F4–Hf(s)": [2.33]}, "own_bonds_Å": {"F1–Si2": 1.61, "Si2–F4": 1.72}, "bader_charge_e": -0.74, "bader_charges_e": {"F1": -0.85, "Si2": 1.37, "H3": -0.39, "F4": -0.86}, "work_function_eV": {"clean": 4.4, "with_it": 4.67}, "d_band_centre_of_the_bonded_atoms_when_clean_eV": 1.42, "largest_move_of_a_slab_atom_Å": 0.16, "wavenumbers_cm-1": "726i 90 105 139 174 217 279 358 534 597 852 1355", "structure_Å": "F1 0.00 0.00 2.94; Si2 -0.57 -0.14 1.44; H3 -0.29 -2.06 0.83; F4 -2.24 -0.18 1.81; Hf(s) 0.13 -1.08 -0.82; Hf(s) -2.92 0.37 -0.35; Si(s) -0.59 1.83 0.00"}}, "run_times": ["a search for a fragment's poses with the learned potential PET-MAD (52 atoms): 159 s on 16 vCPUs (AMD EPYC).", "a search for a step's saddles with the learned potential PET-MAD (52 atoms): 381 s on 16 vCPUs (AMD EPYC).", "rev-vdW-DF2 search for a saddle and its ends in our DFT code, with the learned potential PET-MAD choosing the steps (52 atoms): 935 s on 16 vCPUs (Intel Xeon).", "rev-vdW-DF2 relaxation of a slab in our DFT code (48 atoms): 69 s on 16 vCPUs (Intel Xeon).", "rev-vdW-DF2 single point on a slab in our DFT code, with a search for lower electronic states, 3 runs (48 to 52 atoms): 25 to 421 s each on 16 vCPUs (AMD EPYC, Intel Xeon).", "r²SCAN+rVV10 single point on a slab in our DFT code, with a search for lower electronic states, 2 runs (48 to 52 atoms): 90 to 296 s each on 16 vCPUs (AMD EPYC, Intel Xeon).", "optB88-vdW single point on a slab in our DFT code, with a search for lower electronic states, 2 runs (48 to 52 atoms): 36 to 50 s each on 16 vCPUs (AMD EPYC, Intel Xeon).", "RPBE single point on a slab in our DFT code, with a search for lower electronic states, 2 runs (48 to 52 atoms): 24 to 44 s each on 16 vCPUs (AMD EPYC).", "searches for saddles and their ends with a learned potential, and not DFT (52 atoms): 14 s on one shared H100.", "rev-vdW-DF2 force constants of an adsorbate by finite differences in our DFT code (52 atoms): 428 s on 16 vCPUs (Intel Xeon)."]}